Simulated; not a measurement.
{"formula": "Cu2Sc2O5", "space_group": "Pna2_1", "property": "effective masses", "method": {"name": "r²SCAN without spin–orbit coupling or phonons, as the bare bands' conductivity masses, averaged over each edge's carriers at 300 K", "program": "The DFT code and BoltzTraP2 26.3.1"}, "notes": ["A carrier's mass is the harmonic mean over directions.", "The distance to the next band is the least at one k-point, among the states within 0.1 eV of the edge.", "The moments are held in their order, which a real crystal may have lost at 300 K. Another order, even of nearly the same energy, can halve or double a heavy mass.", "Values are capped at 50 mₑ. A heavier mass is only rough, and the interpolation's noise can make it far too light.", "Coordinates of k are in the reciprocal axes of the conventional cell.", "The remaining notes are on the crystal's structure and ground state.", "r²SCAN can choose the wrong magnetic order, or give one to a crystal that really has none."], "caution": "Some of these results are doubtful; see the notes after them.", "structure": {"cell": {"a": 10.439, "b": 3.217, "c": 12.016}, "sites": [["Cu", "4a", 0.0095, 0.1556, 0], ["Cu", "4a", 0.2398, 0.3517, 0.1099], ["Sc", "4a", 0.0397, 0.2829, 0.7202], ["Sc", "4a", 0.2105, 0.2831, 0.3902], ["O", "4a", 0.0682, 0.2158, 0.1546], ["O", "4a", 0.0799, 0.7736, 0.3574], ["O", "4a", 0.1247, 0.2103, 0.555], ["O", "4a", 0.1703, 0.7857, 0.7524], ["O", "4a", 0.1812, 0.2898, 0.9549]], "relaxed_in": "r²SCAN", "starting_structure": "a measured one from the Crystallography Open Database"}, "values": {"electron_mass_mₑ": 9.0, "electron_masses_by_direction_mₑ": {"along b": 4.2, "along a": 10, "along c": "over 50"}, "electron_density_of_states_mass_mₑ": 11, "effective_density_of_conduction_states_at_300_K_per_cm3": 8.8e+20, "conduction_bottom_at": "near k = (0, 0.45, 0.44)", "distance_to_the_next_conduction_band_of_its_spin_eV": 0.0, "hole_mass_mₑ": 7.7, "hole_masses_by_direction_mₑ": {"along c": 5.9, "along a": 6.6, "along b": 14}, "hole_density_of_states_mass_mₑ": 6.6, "effective_density_of_valence_states_at_300_K_per_cm3": 4.3e+20, "valence_top_at": "zone-boundary point k = (0, 0, 0.5)", "distance_to_the_next_valence_band_of_its_spin_eV": 0.0}, "ground_state": {"method": "r²SCAN", "program": "dft", "energy_above_hull_meV_per_atom": 40, "magnetic_order": "antiferromagnetic"}, "notes_on_the_results": {"notes": ["Electrons, whose edge lies at a point near k = (0, 0.45, 0.44): 4.21 mₑ along b, 10.5 along a and 460 along c, with a harmonic mean of 8.97. Their density-of-states mass, with all bands and valleys, is 10.7 mₑ. At the edge's own wavevector, the next band of its spin lies 0.07 eV higher. Among the states within 0.1 eV of the edge, that vertical distance falls to zero.", "HSE06 puts the conduction bottom at zone-boundary point k = (0, 0.5, 0), so the electrons' masses may differ from these.", "The gap of these bands, 1.35 eV, is well under HSE06's, 3.53, but HSE06 can overstate the gaps of such compounds, so either may be the nearer.", "The remaining notes are on the crystal's structure and ground state.", "Without a U, the gap in r²SCAN of a compound with moments on an open d shell can be several times too narrow."], "on_the_method": {"known_error": "We have no test on magnets or on bands as narrow as its electrons' and holes', whose masses depend strongly on the functional, and whose real carriers often hop as small polarons."}}, "run_times": {"this_property": ["r²SCAN single point with band energies, 9 runs (36 atoms, 108 k-points, spin-polarised): from 77 s (bands at 1 k-point) to 6.5 min (bands at 176 k-points) on 16 vCPUs, summing to 37 min.", "BoltzTraP2, band interpolation and Boltzmann transport (36 atoms, 16 bands, 463 irreducible k-points): 8 s on 4 vCPUs (AMD EPYC).", "Together these used 9.9 vCPU-hours."]}}